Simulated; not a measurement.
{"formula": "Tl3BO3", "space_group": "P6_3/m", "property": "orbital make-up of the electronic states", "method": {"name": "r²SCAN, with Löwdin's projections of the states", "program": "our DFT code", "known_error": "In our tests on 61 crystals, our DFT code and VASP agreed within 0.05 eV on a centre and 1 point on a share nine times in ten, but another choice of orbitals often changes a share by 10 to 60% of itself, and typically moves a centre by 0.1 eV, or by 0.3 for an early metal's d and 0.7 for a metal's p."}, "notes": ["Our DFT code projects the states on free atoms' orbitals, made orthogonal by Löwdin's method, and our own script averages over energy, so counts and shares are approximate.", "A shell's centre is the mean energy of the middle 80% of its filled states, over all its element's atoms, and its marks are the means around their 10% and 90% points. Its count includes its share of the bonds, so a formally empty shell has one too.", "What a shell has below the lowest energy that is counted, as in the 2s bands of N, O and F, is left out, so its count can be short.", "Energies are from the valence-band top, and states are counted down to −12 eV, or −17 for Tl 6s. A shell may have gaps between its marks, so its centre is a mean and needn't be a level. Weight in a distant band can pull a mark far out, and the centre too.", "The shares of the highest filled and the lowest empty state are means over any states that are degenerate with them. Those within 0.3 eV can differ, since a flatter band nearby can outweigh that state.", "The rest of the states lies in shells that aren't named, such as most elements' outer s, or in no orbital, as between the atoms.", "These states are calculated without spin–orbit coupling, which would split Tl 6p.", "The remaining notes are on the crystal's structure and ground state.", "The gap in r²SCAN is typically 20 to 30% too narrow, by our tests."], "values": {"filled_shells": {"Tl 6s": {"electrons_per_atom": 1.6, "centre_eV": -4.04, "lower_mark_eV": -6.8, "upper_mark_eV": -1.0}, "Tl 6p": {"electrons_per_atom": 0.8, "centre_eV": -3.48, "lower_mark_eV": -6.8, "upper_mark_eV": -1.1}, "B 2p": {"electrons_per_atom": 1.1, "centre_eV": -5.14, "lower_mark_eV": -6.7, "upper_mark_eV": -3.3}, "O 2p": {"electrons_per_atom": 4.9, "centre_eV": -3.57, "lower_mark_eV": -6.7, "upper_mark_eV": -1.3}}, "shares_within_0.3_eV_of_the_valence_band_top_percent": {"O 2p": 53, "Tl 6s": 32, "Tl 6p": 13, "B 2p": 1, "the rest": 2}, "shares_within_0.3_eV_of_the_conduction_band_bottom_percent": {"Tl 6p": 75, "Tl 6s": 6, "O 2p": 5, "the rest": 14}, "shares_of_the_highest_filled_state_percent": {"O 2p": 48, "Tl 6s": 33, "Tl 6p": 17, "B 2p": 1, "the rest": 1}, "shares_of_the_lowest_empty_state_percent": {"Tl 6p": 78, "Tl 6s": 4, "O 2p": 1, "the rest": 17}}, "structure": {"cell": {"a": 9.317, "c": 3.737}, "sites": [["Tl", "6h", 0.3567, 0.0588, 0.25], ["B", "2c", "1/3", "2/3", 0.25], ["O", "6h", 0.1621, 0.5906, 0.25]], "relaxed_in": "r²SCAN", "starting_structure": "a measured one from the Crystallography Open Database"}, "ground_state": {"method": "r²SCAN", "program": "our DFT code", "energy_above_hull_meV_per_atom": 0, "magnetic_order": "none"}, "run_times": {"this_property": ["Our DFT code, r²SCAN single point with density of states (14 atoms, 63 k-points, 735-point k-mesh for the density of states): 12 s on 16 vCPUs (AMD EPYC)."]}}